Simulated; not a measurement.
{"material": "Co(0001) on CoSi₂(111) (fluorite structure)", "family": "metal films on ceramics with which they would react", "design": {"metal": "Co(0001)", "substrate": "CoSi2(111)"}, "interface": "Co(0001) on CoSi₂(111) (fluorite structure)", "metal_structure": "hcp", "model": "A clean film on a clean face, at 0 K. It is strained to a common cell with at least six of its atoms to a layer, and never to a smaller one or a multiple of that, even where the two lattices match, so it usually meets the face at many different sites. The work of adhesion is the work to part them, or twice the metal's surface energy if that is less. The contact angle follows from it by the Young–Dupré equation.", "method": "r²SCAN+rVV10 with PAW at 450 eV, in the DFT code. The learned potential PET-MAD searched for the face's reconstruction and the film's placing, and DFT relaxed the lowest that it found, with the ceramic's lower half held and the film's outer layers rigid. There is no dipole correction. Each material's crystal and surface energy, and an insulator's band edges, were calculated once beforehand, and aren't among this design's timed runs.", "check_against_measurements": {"summary": "This method failed its check. On 45 pairs that would react, changes in the work of adhesion were 1.3 J/m² from those of liquid drops, mostly read at second hand, where 0.45 was allowed and predicting none gives 0.94. Under half of the large changes had the right sign. The drops' works were divided by 0.78, for temperature. A real drop lies on the products of its reaction, while this film lies on the unreacted crystal. The angle was not scored, and the height and any barrier are unchecked.", "properties": {}}, "warnings": ["The pair was screened for reactions by a potential with no spin, which can miss this metal's."], "work_of_adhesion_J_per_m2": 3.84, "work_to_part_J_per_m2": 3.84, "work_to_part_before_sides_relax_J_per_m2": 4.13, "work_to_part_by_PET_MAD_J_per_m2": 4.11, "given_back_as_sides_relax_J_per_m2": {"film": 0.14, "ceramic": 0.15}, "contact_angle_degrees": 59, "metal_surface_energy_J_per_m2": 2.55, "ceramic_surface_energy_mean_of_both_faces_J_per_m2": 1.98, "first_layer_above_highest_ceramic_atom_angstrom": 1.91, "first_layer_to_nearest_ceramic_atom": {"Co–Si": {"least_angstrom": 2.22, "mean_angstrom": 2.39, "film_atoms": 7, "film_atoms_near_the_least": 6, "near_means_within_angstrom": 0.35}, "Co–Co": {"least_angstrom": 2.57, "mean_angstrom": 2.72, "film_atoms": 7, "film_atoms_near_the_least": 7, "near_means_within_angstrom": 0.35}}, "in_the_top_angstrom_of_a_cell_of_the_bare_face": "1 Si and 1 Co", "area_angstrom2": 36.6, "film_principal_strains": [-0.0031, -0.0031], "angle_as_laid_between_film_shortest_in_plane_bond_and_face_shortest_repeat_degrees": 10.9, "k_mesh": [5, 5, 1], "crystals": ["CoSi₂ is indexed in Fm-3m, with a = 5.308 Å, as DFT relaxed it. It started from the Crystallography Open Database's entry 1008148, which PET-MAD relaxed first."], "structure_relaxed_by_PET_MAD": {"cell_angstrom": [[0.0, 6.501, 0.0], [-5.63, -3.25, 0.0], [0.0, 0.0, 26.159]], "elements": ["Si", "Si", "Si", "Co", "Co", "Co", "Si", "Si", "Si", "Si", "Si", "Si", "Co", "Co", "Co", "Si", "Si", "Si", "Si", "Si", "Si", "Co", "Co", "Co", "Si", "Si", "Si", "Co", "Co", "Co", "Co", "Co", "Co", "Co", "Co", "Co", "Co", "Co", "Co", "Co", "Co", "Co", "Co", "Co", "Co", "Co", "Co", "Co", "Co", "Co", "Co", "Co", "Co", "Co", "Co"], "positions_angstrom": [[-5.625, -1.078, 5.5], [-3.748, 2.173, 5.5], [-1.872, -1.078, 5.5], [-1.869, 1.09, 6.154], [-5.623, 1.09, 6.154], [-3.746, -2.16, 6.154], [-3.745, 0.007, 6.939], [-1.869, 3.257, 6.939], [-5.622, -3.243, 6.939], [-1.876, 1.084, 8.44], [-5.63, 1.084, 8.44], [-3.753, -2.167, 8.44], [-3.753, 0.0, 9.237], [-1.877, 3.25, 9.237], [0.0, 0.0, 9.237], [-5.627, -1.082, 10.034], [-3.75, 2.169, 10.04], [-1.876, -1.082, 9.865], [-3.791, 0.053, 11.52], [-1.894, 3.182, 11.52], [0.076, 6.513, 11.52], [-5.623, -1.085, 12.456], [-3.747, 2.164, 12.576], [-1.87, 5.415, 12.04], [-1.812, 0.936, 12.942], [-5.777, 1.107, 12.942], [-3.649, 4.454, 12.942], [-7.497, 2.166, 14.586], [-3.469, 3.503, 14.876], [-5.887, 4.047, 14.717], [-2.722, 7.762, 14.876], [-4.3, 5.869, 14.716], [-6.672, 6.332, 14.717], [-5.039, 1.734, 14.875], [-6.177, 2.65, 16.683], [-7.737, 0.783, 16.683], [-4.545, 4.501, 16.717], [-6.951, 4.944, 16.718], [-2.944, 6.317, 16.682], [-5.364, 6.805, 16.717], [-3.744, 2.166, 16.814], [-7.495, 2.166, 18.655], [-3.474, 3.559, 18.655], [-5.887, 4.024, 18.655], [-2.67, 7.738, 18.655], [-4.278, 5.881, 18.655], [-6.691, 6.345, 18.655], [-5.082, 1.702, 18.655], [-6.155, 2.63, 20.659], [-7.763, 0.773, 20.659], [-4.546, 4.488, 20.659], [-6.959, 4.952, 20.659], [-2.938, 6.345, 20.659], [-5.35, 6.809, 20.659], [-3.742, 2.166, 20.659]]}, "structure_relaxed_by_DFT": {"cell_angstrom": [[0.0, 6.501, 0.0], [-5.63, -3.25, 0.0], [0.0, 0.0, 26.159]], "elements": ["Si", "Si", "Si", "Co", "Co", "Co", "Si", "Si", "Si", "Si", "Si", "Si", "Co", "Co", "Co", "Si", "Si", "Si", "Si", "Si", "Si", "Co", "Co", "Co", "Si", "Si", "Si", "Co", "Co", "Co", "Co", "Co", "Co", "Co", "Co", "Co", "Co", "Co", "Co", "Co", "Co", "Co", "Co", "Co", "Co", "Co", "Co", "Co", "Co", "Co", "Co", "Co", "Co", "Co", "Co"], "positions_angstrom": [[-5.625, -1.078, 5.5], [-3.748, 2.173, 5.5], [-1.872, -1.078, 5.5], [-1.869, 1.09, 6.154], [-5.623, 1.09, 6.154], [-3.746, -2.16, 6.154], [-3.745, 0.007, 6.939], [-1.869, 3.257, 6.939], [-5.622, -3.243, 6.939], [-1.876, 1.084, 8.44], [-5.63, 1.084, 8.44], [-3.753, -2.167, 8.44], [-3.753, 0.0, 9.237], [-1.877, 3.25, 9.237], [0.0, 0.0, 9.237], [-5.629, -1.083, 10.048], [-3.752, 2.167, 10.06], [-1.876, -1.083, 9.899], [-3.79, 0.041, 11.514], [-1.893, 3.196, 11.515], [0.056, 6.511, 11.514], [-5.628, -1.084, 12.426], [-3.752, 2.166, 12.531], [-1.876, 5.416, 12.1], [-1.838, 0.991, 12.923], [-5.726, 1.098, 12.924], [-3.692, 4.41, 12.923], [-7.498, 2.168, 14.673], [-3.459, 3.503, 14.94], [-5.884, 4.054, 14.775], [-2.732, 7.754, 14.941], [-4.309, 5.875, 14.776], [-6.673, 6.327, 14.778], [-5.044, 1.749, 14.939], [-6.186, 2.652, 16.785], [-7.734, 0.791, 16.786], [-4.553, 4.492, 16.788], [-6.958, 4.958, 16.788], [-2.942, 6.313, 16.785], [-5.351, 6.808, 16.788], [-3.744, 2.169, 16.896], [-7.497, 2.169, 18.853], [-3.476, 3.562, 18.853], [-5.888, 4.026, 18.853], [-2.671, 7.741, 18.853], [-4.28, 5.883, 18.853], [-6.692, 6.348, 18.853], [-5.084, 1.704, 18.853], [-6.156, 2.633, 20.856], [-7.765, 0.776, 20.856], [-4.548, 4.49, 20.856], [-6.96, 4.955, 20.856], [-2.939, 6.348, 20.856], [-5.352, 6.812, 20.856], [-3.744, 2.169, 20.856]]}, "notes_on_the_results": {"warnings": ["By PET-MAD's energies of known phases, these two would react, by 0.35 eV an atom. This is their contact before any new phase has grown."]}, "run_times": ["search of a film's placings with PET-MAD (55 atoms): 66 s on 16 vCPUs (AMD EPYC).", "r²SCAN+rVV10 relaxation of a slab, 6 runs (27 to 55 atoms): 55 to 316 s each on 16 vCPUs (AMD EPYC, Intel Xeon)."]}